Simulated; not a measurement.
{"defect": "Si in place of In", "place": "0.4 Å into the amorphous In₃GaZn₂O₈ from interface 2, amorphous In₃GaZn₂O₈ over amorphous HfO₂", "stack": "amorphous HfO₂ on amorphous In₃GaZn₂O₈", "series": ["an impurity on one In site of amorphous In₃GaZn₂O₈ (at atom In39) in a stack of amorphous HfO₂ on amorphous In₃GaZn₂O₈, by its element"], "model": "The clean cell has 260 atoms and is 11.0 × 11.0 Å in the plane. It repeats 14 Å of amorphous In₃GaZn₂O₈ and 12 Å of amorphous HfO₂, with no vacuum. The periodic stack has 14 Å of amorphous In₃GaZn₂O₈ and 12 Å of amorphous HfO₂, with two abrupt interfaces and no hydrogen. Both glasses were melted and quenched together, with walls to keep their cations from mixing, on the learned potential NEP89, and then annealed on the learned potential PET-MAD, while a restraint kept the layers from polarising along the normal. This one was chosen from 8 that r²SCAN relaxed, by their energies, gaps, built-in fields and odd coordinations. It was quenched as InGaZnO₄, and In then replaced half of the Ga, evenly in depth and on the sites with more neighbours. r²SCAN aged it by keeping whichever of 812 local disturbances lowered it, and relaxed its atoms and its period at a fixed area. The glass rearranged on that replacement, with atoms moving by up to 2.3 Å, so a site may have other neighbours than in the InGaZnO₄ stack. The disorder of so small a cell leaves a built-in field of about 0.4 V/nm in the amorphous In₃GaZn₂O₈, in r²SCAN. It is one model of many possible local structures.", "method": "Plane-wave PAW DFT in our DFT code, with waves that fade out about a cutoff of 510 eV and end at 561, the one k-point (¼, ¼, ¼) and 0.01 eV of Gaussian smearing. The meta-GGA r²SCAN and the screened hybrid HSE06 each relaxed all the atoms, at a fixed lattice. The learned potential PET-MAD, which knows no charge, relaxed 46 starts near this site and proposed 18 forms. Rough neutral single points, and then the relaxed states' orbitals, suggested which charges could be stable with the Fermi level between about -0.2 and 3.9 eV on HSE06's scale below. No charge past ±4 was tried, nor past ±2 in a cell that differs from the clean one only by an O atom or an added H. r²SCAN relaxed the likeliest forms, and some that were built by rule, with the charge +1 or 0. In each charge that it held, it also relaxed any new form among the lowest two that another learned potential found from those forms and 32 or more distortions. That search had two rounds, whose starts and forms are counted together, repeats included. The second had more and other distortions, and handed up to twice as many forms to r²SCAN. HSE06 relaxed the lowest of them and further starts, with the charge +1 or 0. Each charge's lowest state was then solved again, in every functional, with a free spin and a search for lower electronic states. A charge counts only if it stays at the defect. Its periodic images are removed by this study's own solution of Komsa and Pasquarello's model, with a Gaussian charge and a fitted dipole between layers of calculated permittivity, lined up at the far atoms. As a check, HSE06 relaxed each state again in a cell of twice the area, without that search. A layer's band edges are calculated apart, in the same functional on a k-mesh, and lined up by the potential at its inner atoms. They are the bulk material's, and lack a thin layer's confinement, though a monolayer's are those of the lone sheet. A crystal's have r²SCAN's shift from spin–orbit coupling, which nothing else has, and a glass's lie in the tails of its bands. No energy has vibrations or temperature.", "known_errors": "Against 10 measured levels of dangling bonds at Si and SiC under SiO₂, HSE06 was 0.58 eV off on average (28% of the gap). That failed our check, as it did no better between like cases than predicting no change. On Si its +1/0 levels were on average 0.31 eV too low (28%), and its 0/−1 levels 0.13 eV too high (12%). On SiC those of a C adatom over a second-layer C, which may not be the measured centre, were 2.01 eV too high (62%). Against 46 measured levels of main-group defects in bulk crystals, placed in the middle of such stacks' channels, HSE06 gave a value for 43, and was 0.13 eV off on average (7% of the gap). That missed our marks, but beat predicting no change between like cases. Against 24 measured levels of transition metals placed likewise, HSE06 was 0.18 eV off on average (13% of the gap). That passed our check. Against 9 measured levels in insulators, which are less surely assigned, HSE06 gave a value for 7, and was 0.54 eV off on average (8% of the insulator's calculated gap), mostly too low. That missed our marks, but beat predicting no change between like cases. Against 36 measured valence offsets at insulators, HSE06 was 0.73 eV off on average (36% of their size), mostly too low. That missed our marks, but beat predicting no change between like cases. HSE06's isotropic hyperfine couplings were a median of 22% from 9 measured ones. That missed our marks, but beat predicting no change between like cases. A 4×4 k-mesh moved r²SCAN's formation energies of seven defects by up to 0.03 eV (about 1%) in a stack on Si that is 12 Å wide, and a Si vacancy's by 0.18 eV (about 5%) in one of 11 Å. The search for forms had one round unless the method says two, and it can miss a lower one, above all in a glass. After one round, a harder search put some charge over 0.1 eV lower in r²SCAN in 18 of 70 random defects, by 0.55 eV on average (19% of those formation energies) and up to 1.3. After two, a third round did so in 8 of 50 others, by 0.47 eV on average (23% of those formation energies) and up to 1.0. A state with fewer than two unpaired electrons had our DFT code's light search for lower electronic states, and its standard one lowered none of 180 such states. In 139 defects, VASP's r²SCAN levels on the same structures differed by 0.02 eV on average (0.8% of the first layer's HSE06 gap).", "notes": ["In HSE06's charge +1 the stack has rebonded well beyond the defect, and an atom over 5 Å away has moved by over 1 Å. Its energy and levels include that rearrangement.", "In HSE06's charge +1 the atoms that have moved or rebonded reach nearly or right across the cell, so that form may need its own periodic images. ", "None of the other charges that were tried gave HSE06 a deep level in that range. This cell can't show a shallow level."], "conventions": "Edges, levels and orbitals count from each functional's own valence edge of amorphous In₃GaZn₂O₈, where that layer comes nearest to the defect. A formation energy has the Fermi level there, and exchanges atoms with Si and tetragonal In. A solid element has its r²SCAN structure, a dense k-mesh, and no spin unless it's Cr, Mn, Fe, Co or Ni. A hybrid's energy for a metal is a doubtful zero, as the program often warned there of an unstable state, and its search lowered Co and Ni by 0.1 to 0.3 eV an atom. Atoms keep their numbers in the clean stack. The near atoms' places count from the defect's centre, with z across the layers. Each is at its periodic image nearest that, so a bond may cross the cell's edge. An IAO charge is an atom's charge in our DFT code's intrinsic atomic orbitals.", "the_site_in_the_clean_stack_in_HSE06": {"atoms": [{"atom": "In39", "bonds_angstrom": ["O 2.118", "O 2.139", "O 2.157", "O 2.259", "O 2.313", "O 2.335"], "iao_charge": 1.18}]}, "band_edges_eV": {"HSE06": {"amorphous In₃GaZn₂O₈": {"valence": 0.0, "conduction": 2.26}, "amorphous HfO₂": {"valence": 0.02, "conduction": 5.57}}, "HISS": {"amorphous In₃GaZn₂O₈": {"valence": 0.0, "conduction": 3.19}, "amorphous HfO₂": {"valence": 0.02, "conduction": 6.38}}, "TASK": {"amorphous In₃GaZn₂O₈": {"valence": 0.0, "conduction": 2.07}, "amorphous HfO₂": {"valence": -0.16, "conduction": 5.15}}, "r²SCAN": {"amorphous In₃GaZn₂O₈": {"valence": 0.0, "conduction": 1.18}, "amorphous HfO₂": {"valence": -0.08, "conduction": 4.36}}}, "lowest held charges as the Fermi level rises through the gap of amorphous In₃GaZn₂O₈": {"HSE06": ["+1"], "HISS": ["+1"], "TASK": ["+1"], "r²SCAN": ["+1"]}, "charge_states": [{"charge": "+1", "formation_energy_eV": {"HSE06": -5.38, "HISS": -6.01, "r²SCAN": -4.09}, "in_HSE06": {"net_spin_moment_mu_B": 0, "atoms": [{"atom": "Si261", "bonds_angstrom": {"O61": 1.648, "O70": 1.699, "O125": 1.714, "O225": 1.748, "O181": 1.861}, "iao_charge": 1.66}, {"atom": "In27", "bonds_angstrom": {"O181": 2.04, "O81": 2.118, "O234": 2.15, "O75": 2.174, "O240": 2.188}, "iao_charge": 1.18, "iao_charge_in_the_clean_stack": 1.16}, {"atom": "O207", "bonds_angstrom": {"Hf149": 2.063, "In31": 2.109, "Hf150": 2.172}, "bond_angles_degrees": [104.2, 112.0, 139.4], "iao_charge": -0.81, "iao_charge_in_the_clean_stack": -0.83}, {"atom": "In36", "bonds_angstrom": {"O220": 2.023, "O102": 2.103, "O69": 2.139, "O133": 2.259, "O240": 2.368, "O222": 2.447}, "iao_charge": 1.19, "iao_charge_in_the_clean_stack": 1.18}, {"atom": "O181", "bonds_angstrom": {"Si261": 1.861, "Ga7": 1.907, "In27": 2.04, "Hf150": 2.456}, "bond_angles_degrees": [83.8, 85.9, 102.4, 114.7, 124.8, 129.0], "iao_charge": -0.8, "iao_charge_in_the_clean_stack": -0.81}, {"atom": "In37", "bonds_angstrom": {"O124": 2.014, "O240": 2.077, "O116": 2.095, "O93": 2.12}, "bond_angles_degrees": [83.6, 105.0, 105.1, 109.0, 116.0, 130.0], "iao_charge": 1.19, "iao_charge_in_the_clean_stack": 1.17}, {"atom": "O70", "bonds_angstrom": {"Si261": 1.699, "Zn50": 2.095, "In32": 2.191}, "bond_angles_degrees": [94.9, 97.0, 110.0], "iao_charge": -0.96, "iao_charge_in_the_clean_stack": -0.93}, {"atom": "In38", "bonds_angstrom": {"O98": 2.018, "O203": 2.047, "O134": 2.099, "O228": 2.16, "O62": 2.221}, "iao_charge": 1.15, "iao_charge_in_the_clean_stack": 1.16}], "new_bonds_angstrom": {"In25–O69": 2.49, "In27–O240": 2.19, "In36–O133": 2.26, "Zn49–O99": 2.23, "Zn50–O125": 2.11, "O61–Si261": 1.65, "O70–Si261": 1.7, "O92–Hf180": 2.36, "O125–Si261": 1.71, "Hf142–O199": 2.24, "Hf150–O181": 2.46, "O181–Si261": 1.86, "O225–Si261": 1.75}, "broken_bonds_angstrom": {"In27–O207": 2.99, "In36–O181": 3.64, "In37–O70": 2.72, "In38–O133": 3.3, "Zn50–O103": 2.65, "Hf155–O238": 3.29, "Hf159–O199": 3.72}, "largest_move_of_a_host_atom_angstrom": {"within 5 Å": 1.11, "beyond": 1.19}, "included_correction_for_periodic_images_eV": 0.04, "near_atoms_angstrom": {"Si261": [0.0, 0.0, 0.0], "O61": [0.78, -1.01, -1.05], "O70": [-0.38, -0.72, 1.49], "O125": [-1.6, -0.23, -0.58], "O225": [0.31, 1.48, -0.87], "O181": [1.67, 0.51, 0.63], "Zn50": [-2.47, -0.59, 1.31], "Hf150": [2.32, 0.38, -1.73], "Ga7": [1.64, 2.4, 0.38], "In32": [-0.31, -2.9, 1.31], "O102": [-0.56, 1.94, 2.59], "O75": [1.84, -2.47, 1.42], "Hf162": [-2.28, 0.25, -2.54], "In27": [2.83, -0.6, 1.89], "O192": [-0.53, -3.36, -0.99], "O204": [-2.05, 2.15, -1.93], "Hf151": [0.65, -2.32, -2.66], "O207": [3.34, -1.37, -0.95], "O240": [1.81, 0.09, 3.7], "In37": [0.18, -1.13, 4.12], "O133": [2.46, 3.03, 1.99], "In31": [2.88, -3.3, -0.24], "In36": [1.16, 2.37, 3.72], "O93": [0.31, -3.12, 3.43], "O124": [-1.75, -0.65, 4.4], "O81": [4.5, 0.67, 2.17], "O234": [4.17, -2.12, 2.61], "Hf149": [5.22, -1.28, -1.79], "O222": [0.6, 4.71, 3.26], "O220": [0.01, 2.48, 5.39], "O69": [3.05, 2.42, 4.71], "O62": [4.72, -4.07, 0.31], "O116": [1.01, -1.17, 6.05], "O203": [3.23, -5.32, 2.79], "O98": [5.3, 4.38, -0.07], "O134": [-4.38, -4.75, 2.36], "O228": [-5.33, 3.6, 2.92], "In38": [4.91, 5.22, 1.72]}}, "higher_forms_without_the_electronic_search": {"r²SCAN": [{"eV_higher": 0.23, "net_spin_moment_mu_B": 0, "new_bonds_angstrom": {"In25–O69": 2.43, "In27–O240": 2.18, "In36–O133": 2.27, "O61–Si261": 1.64, "O70–Si261": 1.66, "O125–Si261": 1.64, "Hf150–O181": 2.13, "Hf151–O207": 2.7, "O225–Si261": 1.66}, "broken_bonds_angstrom": {"In27–O207": 3.45, "In36–O181": 4.0, "In37–O70": 2.71, "In38–O133": 3.21, "Hf155–O238": 3.4}}, {"eV_higher": 0.44, "net_spin_moment_mu_B": 0, "new_bonds_angstrom": {"O61–Si261": 1.67, "O70–Si261": 1.64, "O125–Si261": 1.63, "O225–Si261": 1.66}, "broken_bonds_angstrom": {"Ga10–O107": 2.66, "In37–O70": 2.72}}]}}], "charges_tried_and_not_held": {"HSE06": {"0": "an electron lay in the stack's own empty states, wholly or in part"}, "r²SCAN": {"0": "an electron lay in the stack's own empty states, wholly or in part"}}, "agreement_of_the_functionals": {"formation_energies_of_one_sign": "1 of 1"}, "run_times": ["r²SCAN relaxation in our DFT code, 11 runs (260 atoms): 135 to 842 s each on 16 vCPUs (AMD EPYC, Intel Xeon).", "search of the defect's forms with the learned potential PET-MAD, 2 runs (260 atoms): 214 to 398 s each on 16 vCPUs (AMD EPYC, Intel Xeon).", "r²SCAN single point with a search for lower states in our DFT code, 3 runs (260 atoms): 209 to 494 s each on 32 vCPUs (AMD EPYC, AMD EPYC 9755, Intel Xeon).", "r²SCAN rough single points on the proposed forms in our DFT code, 5 runs (260 atoms): 59 to 329 s each on 16 vCPUs (AMD EPYC, Intel Xeon).", "relaxations with a learned potential, and not DFT, 2 runs (260 atoms): 9 to 19 s each on one shared H100.", "HSE06 relaxation in our DFT code (260 atoms): 35 s on one H200.", "HSE06 single point with a search for lower states in our DFT code (260 atoms): 1,199 s on 32 vCPUs (AMD EPYC).", "HSE06 relaxation in our DFT code, 2 runs (260 atoms): 757 to 2,083 s each on 32 vCPUs (AMD EPYC 9755, Intel Xeon).", "HSE06 single point with a search for lower states in our DFT code (260 atoms): 64 s on one H100.", "HISS single point with a search for lower states in our DFT code (260 atoms): 91 s on one H100.", "HISS single point with a search for lower states in our DFT code (260 atoms): 1,479 s on 32 vCPUs (AMD EPYC).", "TASK single point with a search for lower states in our DFT code (260 atoms): 20 s on one H100.", "TASK single point with a search for lower states in our DFT code (260 atoms): 177 s on 32 vCPUs (AMD EPYC).", "r²SCAN relaxation in our DFT code (260 atoms): 21 s on one H100.", "HSE06 relaxation in our DFT code, 2 runs (520 atoms): 41 to 87 s each on one H100."]}